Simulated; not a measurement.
{"formula": "V3Ga", "space_group": "Pm-3n", "property": "shifts of the vibrations at Γ with pressure", "method": {"name": "harmonic modes at Γ, from force constants by displacements in r²SCAN, in cells with 2% less and more volume, with the shape and atoms relaxed, in the same magnetic order", "program": "The DFT code, with our own scripts for the modes and their slopes", "known_error": "In our only test on a metal, Sb, the slope was nearly twice the measured one, while in 14 insulators without moments, half of 62 measured slopes, all under 10 cm⁻¹ per GPa, were met within 0.4."}, "notes": ["A Grüneisen parameter is −d ln ν/d ln V, and a slope is that times the frequency over the bulk modulus, both at zero pressure and 0 K.", "In our tests, two codes' Grüneisen parameters differed by up to 0.15 for lines above 170 cm⁻¹, and mostly by up to 0.4 for those from 90 to 150, and none under 90 was compared. For a line near 90 cm⁻¹ that pressure softens fast, they were −5.9 and −4.4.", "In our tests on 20 non-magnetic metals in r²SCAN, 1.5 times the k-points along each axis changed the highest line's Grüneisen parameter by 3% or less in 18, and by 10 and 14% in the other two.", "The magnetic order lowers the symmetry, and so splits some lines. Their means are given.", "The k-points can move a metal's low modes far: in our tests a denser mesh raised one by half in one metal, and made a large imaginary one real in another.", "The remaining notes are on the crystal's structure and ground state.", "A real form can lie above another if it is made at high pressure or temperature. DFT can also misrank two forms, as r²SCAN puts rutile above anatase, and hcp Co above bcc.", "r²SCAN can give a metal moments that are too large, or that the real one lacks, and can choose the wrong order."], "caution": "Some of these results are doubtful; see the notes after them.", "values": {"highest_mode_slope_cm-1_per_GPa": 2.0, "highest_mode_gruneisen_parameter": 0.97, "least_gruneisen_parameter_of_modes_from_50_cm-1": 0.72, "modes": [{"frequency_cm-1": 136, "symmetry": "T2u", "allowed_in": "neither Raman nor infrared", "gruneisen_parameter": 1.5, "slope_cm-1_per_GPa": 1.5, "kinetic_energy_and_motion": "Ga 57%, V 43%"}, {"frequency_cm-1": 172, "symmetry": "T1g", "allowed_in": "neither Raman nor infrared", "gruneisen_parameter": 0.72, "slope_cm-1_per_GPa": 0.9, "kinetic_energy_and_motion": "V 100%"}, {"frequency_cm-1": 182, "symmetry": "T1u", "allowed_in": "infrared", "gruneisen_parameter": 1.1, "slope_cm-1_per_GPa": 1.5, "kinetic_energy_and_motion": "V 86%"}, {"frequency_cm-1": 209, "symmetry": "T2g", "allowed_in": "Raman", "gruneisen_parameter": 0.72, "slope_cm-1_per_GPa": 1.1, "kinetic_energy_and_motion": "V 100%"}, {"frequency_cm-1": 226, "symmetry": "Eg", "allowed_in": "Raman", "gruneisen_parameter": 1.01, "slope_cm-1_per_GPa": 1.7, "kinetic_energy_and_motion": "V 100%"}, {"frequency_cm-1": 245, "symmetry": "T1u", "allowed_in": "infrared", "gruneisen_parameter": 1.64, "slope_cm-1_per_GPa": 3.0, "kinetic_energy_and_motion": "Ga 55%, V 45%"}, {"frequency_cm-1": 255, "symmetry": "T2u", "allowed_in": "neither Raman nor infrared", "gruneisen_parameter": 1.75, "slope_cm-1_per_GPa": 3.3, "kinetic_energy_and_motion": "V 57%, Ga 43%"}, {"frequency_cm-1": 282, "symmetry": "A2g", "allowed_in": "neither Raman nor infrared", "gruneisen_parameter": 0.97, "slope_cm-1_per_GPa": 2.0, "kinetic_energy_and_motion": "V 100%"}], "bulk_modulus_GPa": 136}, "structure": {"cell": {"a": 4.815}, "sites": [["V", "6c", 0.25, 0, 0.5], ["Ga", "2a", 0, 0, 0]], "relaxed_in": "r²SCAN", "starting_structure": "a calculated one from the Materials Project"}, "ground_state": {"method": "r²SCAN", "program": "dft", "energy_above_hull_meV_per_atom": 29, "magnetic_order": "antiferromagnetic"}, "notes_on_the_results": {"notes": ["In frozen waves, with the same functional and other k-points, the mode nearest to the one at 209 cm⁻¹ lies at 198, so that frequency is doubtful.", "If it's really a metal, free electrons largely hide the infrared lines.", "A separate calculation of its harmonic spectrum, by frozen waves, found no imaginary mode at its own wavevectors.", "The remaining notes are on the crystal's structure and ground state.", "The crystal lies 29 meV per atom above another structure of this formula, one from our own calculations in space group Fm-3m.", "In its magnetic order, a distortion strains the crystal by up to 0.8% and shifts atoms by up to 0.05 Å, which is averaged out in the structure that is given."]}, "run_times": {"this_property": ["r²SCAN relaxation in a fixed cell, 5 runs (8 atoms, 864 k-points, spin-polarised): from 16 s (1 step) to 29 s (3 steps) on 16 vCPUs (AMD EPYC), summing to 2.0 min.", "r²SCAN finite-difference Γ-point phonons with their ground state, 3 runs (8 atoms, 864 k-points, spin-polarised): 5.5 to 8.0 min each on 16 vCPUs (AMD EPYC), summing to 21 min.", "Together these used 6.2 vCPU-hours."]}}